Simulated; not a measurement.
{"formula": "K2Fe(SO4)2·2H2O", "space_group": "P-1", "property": "a calculation that gave no result", "of": {"calculation": "the dielectric response"}, "method": {"name": "the dielectric response, for the crystal as relaxed in r²SCAN+U (U = 2.5 eV on Fe)", "program": "dft"}, "notes": ["Perturbation theory here doesn't take r²SCAN+U with spin. So this calculation moves atoms for the vibrations and the Born charges, and takes the electronic permittivity from HSE06, or failing that from PBEsol. It also repeats the whole in PBEsol, for comparison.", "The remaining notes are on the crystal's structure and ground state.", "In our tests on oxides, the gap in r²SCAN with a U missed measured ones by 0.5 eV on average, and was about as often too wide as too narrow.", "r²SCAN+U can choose the wrong magnetic order, or give one to a crystal that really has none."], "structure": {"cell": {"a": 5.384, "b": 6.466, "c": 7.277, "alpha": 110.37, "beta": 95.7, "gamma": 105.89}, "sites": [["K", "2i", 0.2841, 0.6777, 0.2618], ["Fe", "1a", 0, 0, 0], ["H", "2i", 0.1334, 0.9649, 0.6725], ["H", "2i", 0.1646, 0.1611, 0.3969], ["S", "2i", 0.3618, 0.6923, 0.7772], ["O", "2i", 0.0355, 0.0152, 0.3011], ["O", "2i", 0.1576, 0.7265, 0.9011], ["O", "2i", 0.2696, 0.4487, 0.6324], ["O", "2i", 0.4015, 0.857, 0.6749], ["O", "2i", 0.3877, 0.261, 0.0847]], "relaxed_in": "r²SCAN+U (U = 2.5 eV on Fe)", "starting_structure": "a calculated one from the Materials Project"}, "ground_state": {"method": "r²SCAN+U", "program": "dft", "energy_above_hull_meV_per_atom": 0, "magnetic_order": "antiferromagnetic"}, "notes_on_the_results": {"notes": ["It was stopped before it finished."]}, "run_times": {"this_calculation": ["r²SCAN+U finite-difference Γ-point phonons with their ground state, unfinished (38 atoms, 24 k-points, spin-polarised): 5.0 h on 16 vCPUs (Intel Xeon)."]}}